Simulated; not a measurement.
{"formula": "PbTi(PO4)2", "space_group": "C2/c", "property": "refractive index and optical absorption", "method": {"name": "r²SCAN by independent particles, moved to HSE06's gap, without excitons, local fields, phonons or spin–orbit coupling", "program": "dft", "known_error": "In our tests on 54 crystals with direct gaps over 1.2 eV, it missed the refractive index measured below the gap by 3% on average, while Abbe numbers were about a quarter too high, and absorption near the edge was often only half the measured."}, "notes": ["If p, d or f levels of Pb form a band edge, spin–orbit coupling mixes them, which can brighten a weak or forbidden transition, though not one that parity forbids, and can shrink the spread between polarisations.", "The onsets share the error of HSE06's gap. In our tests on 35 oxides of early transition metals to which it gave over 4 eV, HSE06's gap was always wider than the measured one, mostly an edge of absorption, by 1.0 eV on average.", "Coordinates of k are in the reciprocal axes of the conventional cell.", "The remaining notes are on the crystal's structure and ground state.", "In a wide-gap oxide of Ti, V, Nb, Ta, Mo or W, the gap in r²SCAN is typically 0 to 15% below the measured edge of absorption, by our tests."], "values": {"refractive_index_at_long_wavelengths": 1.89, "electronic_permittivity": 3.59, "refractive_index_at_589_nm": 1.94, "refractive_index_at_589_nm_by_polarisation": {"along b": 1.91, "at 55° from c": 1.92, "at 29° from a": 1.99}, "birefringence_at_long_wavelengths": 0.067, "birefringence_at_589_nm": 0.077, "abbe_number": 25, "onset_of_direct_absorption_at_1_per_μm_eV": 4.37, "onset_above_band_gap_eV": 0.12, "onset_of_direct_absorption_at_10_per_μm_eV": 4.65, "direct_absorption_at_589_nm_per_μm": 0, "efficiency_of_an_ideal_solar_cell_0.5_μm_thick_by_direct_absorption_percent": 0.0}, "structure": {"cell": {"a": 16.72, "b": 5.18, "c": 8.249, "beta": 116.22}, "sites": [["Pb", "4e", 0, 0.662, 0.25], ["Ti", "4c", 0.25, 0.25, 0], ["P", "8f", 0.1441, 0.2374, 0.2585], ["O", "8f", 0.0505, 0.2923, 0.1137], ["O", "8f", 0.1478, 0.0247, 0.8511], ["O", "8f", 0.169, 0.4551, 0.4025], ["O", "8f", 0.2142, 0.2313, 0.1865]], "relaxed_in": "r²SCAN", "starting_structure": "a calculated one from the Materials Project"}, "ground_state": {"method": "r²SCAN", "program": "dft", "energy_above_hull_meV_per_atom": 0, "magnetic_order": "none"}, "notes_on_the_results": {"notes": ["Every transition is moved up by 1.17 eV, which makes the least direct gap 4.25 eV, as in HSE06. That is also its band gap, to within 0.02 eV.", "The transition across r²SCAN's least direct gap, at the zone-boundary point k = (1, 0, 0), is forbidden or nearly so: its Kane energy 2|p|²/m is under 0.01 eV. The first transition at that point whose mean Kane energy is 1 eV or more lies 0.76 eV higher.", "Some polarisation reaches 1 per μm at 4.34 eV, and at 4.55 eV all of them do, a spread of 0.21 eV. The first polarisation lies along b and the last at 13° from c, 90° apart.", "Up to 11 eV, the mean ε₂, smoothed, has peaks of 4.1 at 5.2 eV and 4.2 at 8.6 eV."]}, "run_times": {"this_property": ["HSE06 single point with band energies (24 atoms, 16 k-points, bands at 4 k-points): 23 s on 16 vCPUs (AMD EPYC).", "r²SCAN single point with independent-particle optics, 2 runs (24 atoms, 60 k-points): 27 s (1 k-point for the optics, 48 empty bands) and 9.7 min (80 empty bands) on 4 vCPUs (AMD EPYC).", "Together these used 47 vCPU-minutes."]}}